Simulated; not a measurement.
{"molecule": "Ir(NH2)2", "what": "How diamidoiridium ionises, takes up an electron and breaks into ions, in the gas", "formula": "H4IrN2", "ligands": {"NH2": "amido"}, "about": "Each species is calculated as one molecule in vacuum, in its lowest form found. Molecules are chosen to fill series, and some have never been made.", "series": ["The ions of M(NH2)2, in the gas", "The ions of Ir(NH2)X, in the gas", "The ions of IrX2, in the gas", "The ions of IrF₂₋ₙ(NH2)ₙ, in the gas", "The ions of IrCl₂₋ₙ(NH2)ₙ, in the gas", "The ions of Ir(NH2)ₙ, in the gas", "Ions by the loss of NH2 from M(NH2)2, in the gas", "Ions by the loss of NH2 from Ir(NH2)X, in the gas", "Ions by the loss of X from Ir(NH2)X, in the gas", "Ions by the loss of X from IrX2, in the gas", "Ions by the loss of NH2 from Ir(NH2)ₙ, in the gas"], "method": {"program": "PySCF 2.15.1, with density fitting. Our own code converges most of its orbitals, by direct minimisation, moves the atoms, and does some of its sums in a faster order.", "structures": "Relaxed in ωB97X-D3(BJ) and def2-TZVP (def2-SVP on C and H past 12 atoms), with core potentials beyond Kr, and with diffuse s and p functions for an anion. Differences of its forces gave the harmonic vibrations. Hirshfeld's charges and spins rest on spherical, spin-restricted Hartree–Fock atoms in their ground configurations, with fractional fillings.", "search": "A neutral's shapes, conformers and spins were searched with the learned potential OrbMol-v2, and then with DFT. Each ion was relaxed in its likely spins, first in def2-SVP, from the neutral's structure, from forms that the potential proposed and, with up to 8 atoms, from stretched and bent ones. It's the lowest form that any start reached, even if its bonds changed. Other isomers weren't searched for, and may lie lower.", "energies": "Differences of single points on those structures, with all electrons and scalar relativity (X2C), in x2c-TZVPPall with diffuse s, p and d functions (on H, x2c-TZVPall with a diffuse s). Each electronic state is the lowest found in ωB97X-D3(BJ), and the other methods start from it. Open shells are unrestricted, and so is a singlet where that was found to lower it. The main method is ωB97M-V, whose VV10 term is added after convergence, and B2GP-PLYP is a double hybrid. Each species has the spin that is lowest in ωB97M-V, unless all three other functionals put another lower. PBE0, and r²SCAN more so, tend to spread a hole or an extra electron too widely, which makes such ions too stable. An anion counts only if it holds its electron, in ωB97M-V and at its own structure, since the energy of one that doesn't depends on the basis.", "CCSD(T)": "On BHandHLYP's determinant of the same state, in x2c-QZVPPall with diffuse s to f functions (on H, x2c-TZVPPall with diffuse s and p). The empty orbitals are cut to the natural ones with fillings over about 10⁻⁴, and MP2 adds the rest. The valence is correlated, with the outer core of groups 1 to 12 and the filled d shell of groups 13 and 14. It isn't extrapolated to a complete basis.", "shared_terms": "Every method's value includes the same spin–orbit shift, from two-component X2C with Boettger's screening, in a split-valence basis, with 30% exact and 70% non-collinear Slater exchange, whose spin part is scaled where a transition metal's spin would otherwise change. In tests that scaling itself lowered a state by up to 0.14 eV (2% of an ionisation energy), and which states had it isn't recorded. The shift can also miss much of a degenerate level's lowering, which matters most in small radicals of heavy metals. Adiabatic values and thresholds are for 0 K, with the same unscaled zero-point energies. Vertical ones have none. An affinity is positive where the anion lies below the neutral.", "neutrals_whose_search_was_refined_in_PBE0-D3(BJ)_in_dft": ["NH2"]}, "checks_against_measurements": ["On 24 measured vertical ionisation energies of transition metals' compounds (d⁰ and d¹⁰ halides and oxides, metallocenes and two carbonyls), ωB97M-V is off by a mean of 0.22 eV (2.3%), which passes the limit of 5% that was set beforehand, as do its trends. It had no case like this one, so this counts as unchecked.", "On 23 measured adiabatic ionisation energies of transition metals' compounds (small oxides, carbonyls, Cp compounds and three monofluorides), ωB97M-V is off by a mean of 0.22 eV (2.9%), which passes the limit of 5% that was set beforehand, as do its trends. It had no case like this one, so this counts as unchecked.", "On 36 measured adiabatic electron affinities of transition metals' compounds (mostly oxides and carbonyls, with only two halides), ωB97M-V is off by a mean of 0.20 eV (9.8%), which passes the limit of 12% that was set beforehand, as do its trends. It had no case like this one, so this counts as unchecked.", "On 14 measured vertical detachment energies (two thirds of them of metal halides' closed-shell anions), ωB97M-V is off by a mean of 0.13 eV (2.7%), but that is too few to judge. It gave no value for 1 more. Its mean signed error is -2.0%, and its largest is 0.22 eV. Its differences between related molecules are 17% off, and 5 of the 5 that are clearly not zero have the right sign. The other methods' mean errors are PBE0-D3(BJ) 11.1% on 14, r²SCAN-D4 15.0% on 14, B2GP-PLYP-D3(BJ) 5.4% on 14, CCSD(T) 1.2% on 14.", "On 16 measured thresholds of dissociative ionisation (of halomethanes, three hydrides and three carbonyls), ωB97M-V is off by a mean of 0.25 eV (2.1%), which passes the limit of 3% that was set beforehand, as do its trends. It had no case like this one, so this counts as unchecked.", "Vertical affinities and the other thresholds have no check of their own."], "check_of_the_search": "120 of these molecules, of up to 25 atoms, were drawn at random and calculated again from other starts, with twice the search. Of 63 main-group ones, 59 kept their ionisation energies and adiabatic affinity within 0.05 eV (about 0.5% of an ionisation energy), and in 1 a value changed by over 0.2 eV or only one search found the ion. Of 57 with a transition metal, 54 kept their ionisation energies and adiabatic affinity within 0.05 eV (about 0.5% of an ionisation energy), and in none a value changed by over 0.2 eV or only one search found the ion.", "check_in_a_second_code": "Psi4 1.11 repeated ωB97M-V's single points for 56 small molecules drawn at random, from its own first guess and with no search for the electronic state. Of 99 adiabatic ionisation energies and affinities, 88 agree within 0.02 eV (about 0.2% of an ionisation energy, or 1% of an affinity), and 9 differ by over 0.1 eV. In 8 of those Psi4's total energies are the higher, as they would be if it stopped in a higher state. The median difference is 0.3 meV. ", "doubts": ["Some of these results are doubtful; see the notes after them."], "ionisation": {"vertical_ionisation_energy": {"eV": {"ωB97M-V": 8.19, "PBE0-D3(BJ)": 8.01, "r²SCAN-D4": 7.96, "B2GP-PLYP-D3(BJ)": 8.1, "CCSD(T)": 8.07}, "agreement": "They agree on its sign, and span 0.23 eV (3% of ωB97M-V's).", "of_which_eV": {"spin–orbit": -0.05}}, "adiabatic_ionisation_energy": {"eV": {"ωB97M-V": 8.03, "PBE0-D3(BJ)": 7.9, "r²SCAN-D4": 7.87, "B2GP-PLYP-D3(BJ)": 7.98, "CCSD(T)": 8.09}, "agreement": "They agree on its sign, and span 0.22 eV (3% of ωB97M-V's).", "of_which_eV": {"zero-point": 0.01, "spin–orbit": 0.09}}, "the_ion's_relaxation_from_the_neutral's_structure_in_ωB97M-V_eV": -0.31, "the_orbital_that_is_emptied_in_ωB97M-V": {"percent_on": {"Ir 5d": 49, "Ir 6s": 42, "N 2p": 9}, "rms_radius_Å": 1.4, "without_that_electron_it_is_a": "triplet"}}, "attachment": {"vertical_electron_affinity": {"eV": {"ωB97M-V": 0.96, "PBE0-D3(BJ)": 0.98, "r²SCAN-D4": 0.94, "B2GP-PLYP-D3(BJ)": 1.15, "CCSD(T)": 1.19}, "agreement": "They agree on its sign, and span 0.25 eV (26% of ωB97M-V's).", "of_which_eV": {"spin–orbit": -0.26}}, "adiabatic_electron_affinity": {"eV": {"ωB97M-V": 1.08, "PBE0-D3(BJ)": 1.07, "r²SCAN-D4": 1.04, "B2GP-PLYP-D3(BJ)": 1.13, "CCSD(T)": 1.28}, "agreement": "They agree on its sign, and span 0.24 eV (22% of ωB97M-V's).", "of_which_eV": {"zero-point": 0.08, "spin–orbit": -0.21}}, "anion's_vertical_detachment_energy": {"eV": {"ωB97M-V": 1.04, "PBE0-D3(BJ)": 1.03, "r²SCAN-D4": 0.98, "B2GP-PLYP-D3(BJ)": 1.09, "CCSD(T)": 1.21}, "agreement": "They agree on its sign, and span 0.23 eV (22% of ωB97M-V's).", "of_which_eV": {"spin–orbit": -0.21}}, "the_ion's_relaxation_from_the_neutral's_structure_in_ωB97M-V_eV": 0.01, "the_extra_electron's_orbital_in_the_relaxed_anion_in_ωB97M-V": {"percent_on": {"Ir 5d": 85, "Ir 6s": 11}, "rms_radius_Å": 1.3, "note": "One of the two states is a broken-symmetry singlet, which can make this orbital too local.", "without_that_electron_it_is_a": "doublet"}}, "breaking": {"a_threshold_is": "The least energy that an electron has to bring, for two parts at rest in their lowest forms. An ion can appear later than that, since no barrier or rate of breaking is calculated, and attachment happens only at the molecule's resonances, which aren't calculated either. A negative threshold means that the step gives out energy. To break a bond into neutrals or an ion pair, an electron usually has to excite the molecule first, which can take several eV more than the energy given. Only the breaks that are listed were calculated, and another, such as one within a ligand or the loss of H2 or HX, may need less.", "breaks": [{"parts": [{"species": "Ir(NH2)", "name": "amidoiridium", "spins": {"Ir(NH2)": "triplet", "Ir(NH2)⁺": "quartet", "Ir(NH2)⁻": "doublet"}, "in_ωB97M-V_eV": {"adiabatic ionisation energy": 8.05, "adiabatic electron affinity": 0.89}}, {"species": "NH2", "name": "amino radical", "spins": {"NH2": "doublet", "NH2⁺": "triplet", "NH2⁻": "singlet"}, "in_ωB97M-V_eV": {"adiabatic ionisation energy": 11.11, "adiabatic electron affinity": 0.67}}], "thresholds": [{"bond dissociation energy at 0 K": "Ir(NH2)2 → Ir(NH2) + NH2", "eV": {"ωB97M-V": 3.6, "PBE0-D3(BJ)": 3.64, "r²SCAN-D4": 3.68, "B2GP-PLYP-D3(BJ)": 3.67, "CCSD(T)": 3.72}, "agreement": "They agree on its sign, and span 0.12 eV (3% of ωB97M-V's).", "of_which_eV": {"zero-point": -0.26, "spin–orbit": -0.02}}, {"dissociative ionisation": "e⁻ + Ir(NH2)2 → Ir(NH2)⁺ + NH2 + 2 e⁻", "eV": {"ωB97M-V": 11.64, "PBE0-D3(BJ)": 11.61, "r²SCAN-D4": 11.74, "B2GP-PLYP-D3(BJ)": 11.75, "CCSD(T)": 11.85}, "agreement": "They agree on its sign, and span 0.24 eV (2% of ωB97M-V's).", "of_which_eV": {"zero-point": -0.24, "spin–orbit": 0.01}, "dissociation_energy_of_Ir(NH2)2⁺_into_these_in_ωB97M-V_eV": 3.61}, {"dissociative ionisation": "e⁻ + Ir(NH2)2 → Ir(NH2) + NH2⁺ + 2 e⁻", "eV": {"ωB97M-V": 14.7, "PBE0-D3(BJ)": 14.73, "r²SCAN-D4": 14.76, "B2GP-PLYP-D3(BJ)": 14.75, "CCSD(T)": 14.84}, "agreement": "They agree on its sign, and span 0.14 eV (1% of ωB97M-V's).", "of_which_eV": {"zero-point": -0.32, "spin–orbit": -0.02}, "dissociation_energy_of_Ir(NH2)2⁺_into_these_in_ωB97M-V_eV": 6.67}, {"dissociative attachment": "e⁻ + Ir(NH2)2 → Ir(NH2)⁻ + NH2", "eV": {"ωB97M-V": 2.71, "PBE0-D3(BJ)": 2.72, "r²SCAN-D4": 2.72, "B2GP-PLYP-D3(BJ)": 2.77, "CCSD(T)": 2.62}, "agreement": "They agree on its sign, and span 0.15 eV (6% of ωB97M-V's).", "of_which_eV": {"zero-point": -0.26, "spin–orbit": 0.0}, "dissociation_energy_of_Ir(NH2)2⁻_into_these_in_ωB97M-V_eV": 3.78}, {"dissociative attachment": "e⁻ + Ir(NH2)2 → Ir(NH2) + NH2⁻", "eV": {"ωB97M-V": 2.92, "PBE0-D3(BJ)": 3.1, "r²SCAN-D4": 3.14, "B2GP-PLYP-D3(BJ)": 3.03, "CCSD(T)": 2.99}, "agreement": "They agree on its sign, and span 0.22 eV (8% of ωB97M-V's).", "of_which_eV": {"zero-point": -0.27, "spin–orbit": -0.02}, "dissociation_energy_of_Ir(NH2)2⁻_into_these_in_ωB97M-V_eV": 4.0}, {"ion pair": "e⁻ + Ir(NH2)2 → Ir(NH2)⁺ + NH2⁻ + e⁻", "eV": {"ωB97M-V": 10.97, "PBE0-D3(BJ)": 11.07, "r²SCAN-D4": 11.21, "B2GP-PLYP-D3(BJ)": 11.11, "CCSD(T)": 11.13}, "agreement": "They agree on its sign, and span 0.24 eV (2% of ωB97M-V's).", "of_which_eV": {"zero-point": -0.25, "spin–orbit": 0.01}}]}], "notes": ["In ωB97M-V the lowest dissociative ionisation here is e⁻ + Ir(NH2)2 → Ir(NH2)⁺ + NH2 + 2 e⁻, at 11.64 eV. It's the lowest in the other methods too.", "In ωB97M-V the lowest dissociative attachment here is e⁻ + Ir(NH2)2 → Ir(NH2)⁻ + NH2, at 2.71 eV. It's the lowest in the other methods too."]}, "structures": [{"species": "Ir(NH2)2", "spin": "doublet", "⟨S²⟩_in_ωB97M-V": 0.75, "spins_relaxed": ["doublet", "quartet"], "starts_relaxed": {"by the learned potential": 38, "by DFT": 10}, "in_ωB97X-D3(BJ)": {"parts": [{"part": "Ir", "count": 1, "Hirshfeld_charge_e": 0.11, "Hirshfeld_spin": 1.01}, {"part": "NH2", "count": 2, "distances_Å": {"Ir–N": 1.877}, "Hirshfeld_charge_e": -0.06, "Hirshfeld_spin": 0.0}], "angles_degrees": {"N–Ir–N": [164]}, "zero_point_energy_eV": 1.436, "harmonic_wavenumbers_cm⁻¹": "63 310 641 711 749 766 769 779 828 1614 1619 3536 3540 3615 3618", "atoms_Å": "Ir 0.000 0.000 0.000; N -1.421 -1.095 -0.551; H -2.266 -0.757 -0.995; H -1.570 -2.044 -0.230; N 1.106 1.172 0.963; H 1.706 0.891 1.730; H 1.010 2.180 0.965"}}, {"species": "Ir(NH2)2⁺", "spin": "triplet", "⟨S²⟩_in_ωB97M-V": 2.01, "spins_relaxed": ["singlet", "triplet", "quintet"], "electronic_energies_of_other_low_spins_over_this_one_eV": {"singlet": {"ωB97M-V": 0.06, "PBE0-D3(BJ)": 0.09, "r²SCAN-D4": 0.12, "B2GP-PLYP-D3(BJ)": 0.16, "note": "This is a mixture of spins (⟨S²⟩ is 0.84 in ωB97M-V), so the pure singlet's gap may differ much. It's probably about twice as large."}}, "starts_relaxed": {"by the learned potential": 48, "by DFT": 12}, "in_ωB97X-D3(BJ)": {"parts": [{"part": "Ir", "count": 1, "Hirshfeld_charge_e": 0.66, "Hirshfeld_spin": 1.58}, {"part": "NH2", "count": 2, "distances_Å": {"Ir–N": 1.844}, "Hirshfeld_charge_e": 0.17, "Hirshfeld_spin": 0.21}], "angles_degrees": {"N–Ir–N": [129]}, "zero_point_energy_eV": 1.446, "harmonic_wavenumbers_cm⁻¹": "171 380 528 710 775 788 834 854 867 1614 1616 3495 3503 3594 3597", "atoms_Å": "Ir 0.000 0.000 0.000; N -1.440 -1.152 0.009; H -2.397 -0.818 0.095; H -1.353 -2.120 0.307; N 0.796 0.876 1.414; H 1.422 0.400 2.059; H 0.384 1.705 1.834"}}, {"species": "Ir(NH2)2⁻", "spin": "singlet", "⟨S²⟩_in_ωB97M-V": 0.13, "spins_relaxed": ["singlet", "triplet"], "electronic_energies_of_other_low_spins_over_this_one_eV": {"triplet": {"ωB97M-V": 0.22, "PBE0-D3(BJ)": 0.35, "r²SCAN-D4": 0.4, "B2GP-PLYP-D3(BJ)": 0.35}}, "starts_relaxed": {"by the learned potential": 44, "by DFT": 8}, "in_ωB97X-D3(BJ)": {"parts": [{"part": "Ir", "count": 1, "Hirshfeld_charge_e": -0.45, "Hirshfeld_spin": 0.0}, {"part": "NH2", "count": 2, "distances_Å": {"Ir–N": 1.907}, "Hirshfeld_charge_e": -0.27, "Hirshfeld_spin": 0.0}], "angles_degrees": {"N–Ir–N": [180]}, "zero_point_energy_eV": 1.36, "harmonic_wavenumbers_cm⁻¹": "20i 219 543 562 608 614 656 666 785 1562 1566 3504 3505 3575 3578", "atoms_Å": "Ir 0.000 0.000 0.000; N -1.304 -1.189 -0.722; H -2.274 -0.953 -0.896; H -1.130 -2.152 -0.986; N 1.303 1.192 0.718; H 2.274 0.957 0.891; H 1.129 2.154 0.984"}}], "notes_on_the_results": {"doubts": ["The singlet of Ir(NH2)2⁺ lies too close to its triplet to be sure of its spin.", "In the reference determinant of CCSD(T), Ir(NH2)2⁻ is a mixture of spins (⟨S²⟩ is 0.29, against 0.00 for a pure singlet), which makes CCSD(T) and B2GP-PLYP-D3(BJ) less sure.", "In the reference determinant of B2GP-PLYP-D3(BJ), Ir(NH2)⁻ is a mixture of spins (⟨S²⟩ is 1.00, against 0.75 for a pure doublet), which makes B2GP-PLYP-D3(BJ) less sure.", "In B2GP-PLYP-D3(BJ) the vertical affinity is above the adiabatic one, by up to 0.14 eV in electronic energy, which a method's own lowest structures and states couldn't give. These are single points on ωB97X-D3(BJ)'s, so at least one of the two values is poor there."]}, "run_times": ["search over shapes, conformers and spins, with the learned potential OrbMol-v2, 2 runs (4 to 7 atoms): 20 to 27 s each on 4 vCPUs (AMD EPYC).", "ωB97X-D3(BJ) relaxations of a neutral species, with its vibrations, and its single points in four functionals and with spin–orbit coupling, and its ions at that structure, its Hartree–Fock orbitals and its dipole in small fields, in PySCF, 3 runs (3 to 7 atoms): 36 to 968 s each on 4 vCPUs (AMD EPYC).", "CCSD(T) in a quadruple-zeta basis, in PySCF, 9 runs (4 to 7 atoms): 147 to 811 s each on 8 vCPUs (AMD EPYC, Intel Xeon).", "search over the ions' shapes, conformers and spins, with the learned potential OrbMol-v2, 3 runs (3 to 7 atoms): 15 to 57 s each on 4 vCPUs (AMD EPYC).", "ωB97X-D3(BJ) relaxations of a cation, with its vibrations, and its single points in four functionals and with spin–orbit coupling, in PySCF, 3 runs (3 to 7 atoms): 22 to 967 s each on 4 vCPUs (AMD EPYC).", "ωB97X-D3(BJ) relaxations of an anion, with its vibrations, and its single points in four functionals and with spin–orbit coupling, in PySCF, 3 runs (3 to 7 atoms): 26 to 985 s each on 4 vCPUs (AMD EPYC).", "CCSD(T) in a quadruple-zeta basis, in PySCF, 3 runs (3 atoms): 9 to 10 s each on 4 vCPUs (AMD EPYC).", "a repeat of two charges' ωB97M-V single points, for the orbital between them, in PySCF (7 atoms): 123 s on 4 vCPUs (AMD EPYC)."]}